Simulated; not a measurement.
{"formula": "Zn3BeO4", "space_group": "I-42m", "property": "Bader charges", "method": {"name": "r²SCAN, with Bader's analysis of the density", "program": "our DFT code", "known_error": "In our tests on over 100 crystals, our DFT code's and VASP's mean charges of an element differed by 0.01 e in the median, and by about 0.3 e at most, in perchlorates, where our DFT code's match a calculation with all the electrons."}, "notes": ["A Bader charge is not an oxidation state: in a salt it's usually smaller, and in an alloy it also counts how the atoms share the space.", "Our own script averages the atoms' charges, and gives any maximum of the density on a bond between two like atoms of a non-metal or metalloid to those atoms.", "The remaining notes are on the crystal's structure and ground state.", "The gap of an oxide of Zn, Cd, In or tetravalent Sn in r²SCAN is often half the real one."], "caution": "The crystal's structure or ground state is in some doubt; see the notes after the results.", "values": {"mean_charges_e": {"Zn": 1.27, "Be": 1.76, "O": -1.39}, "mean_basin_volumes_Å3": {"Zn": 10.1, "Be": 1.4, "O": 12.7}}, "structure": {"cell": {"a": 4.375, "c": 8.617}, "sites": [["Zn", "2a", 0, 0, 0], ["Zn", "4d", 0, 0.5, 0.25], ["Be", "2b", 0, 0, 0.5], ["O", "8i", 0.2196, 0.2196, 0.3884]], "relaxed_in": "r²SCAN", "starting_structure": "a calculated one from the Materials Project"}, "ground_state": {"method": "r²SCAN", "program": "our DFT code", "energy_above_hull_meV_per_atom": 39, "magnetic_order": "none"}, "notes_on_the_results": {"notes": ["The remaining notes are on the crystal's structure and ground state.", "Another structure of this formula, one from Alexandria in space group Pmn2_1, lies 16 meV per atom below the crystal."]}, "run_times": {"this_property": ["Our DFT code, r²SCAN single point with Bader charges (8 atoms, 432 k-points): 10 s on 4 vCPUs (AMD EPYC)."]}}